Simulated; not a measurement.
{"formula": "CsAgFeF6", "space_group": "Pnma", "property": "electric field gradients and quadrupole couplings", "method": {"name": "r²SCAN+U (U = 2.5 eV on Fe)", "program": "dft", "known_error": "In our tests on 74 crystals, none a known magnet or with a U, 83 quadrupole couplings lay typically 10% from the measured ones, but small ones can be far off, and in four salts with nearly degenerate d orbitals Fe's Mössbauer splittings were mostly 1.6 to 3 times too large."}, "notes": ["The gradients are for atoms at rest. Vzz is the tensor's principal value of largest size. A coupling is the size of eQVzz/h, for the isotope's tabulated quadrupole moment Q (Stone, IAEA, INDC(NDS)-0833, 2021). A site's number counts its element's sites in the structure's order.", "The remaining notes are on the crystal's structure and ground state.", "r²SCAN+U can choose the wrong magnetic order, or give one to a crystal that really has none."], "caution": "The crystal's structure or ground state is in some doubt; see the notes after the results.", "structure": {"cell": {"a": 7.301, "b": 7.607, "c": 10.575}, "sites": [["Cs", "4c", 0.0213, 0.25, 0.3753], ["Ag", "4c", 0.1926, 0.25, 0.7449], ["Fe", "4a", 0, 0, 0], ["F", "4c", 0.0676, 0.25, 0.0093], ["F", "4c", 0.4387, 0.25, 0.8388], ["F", "8d", 0.124, 0.5134, 0.8387], ["F", "8d", 0.2256, 0.555, 0.0836]], "relaxed_in": "r²SCAN+U (U = 2.5 eV on Fe)", "starting_structure": "a measured one from the Crystallography Open Database"}, "values": {"sites": {"Cs": {"Vzz_1e21_V_per_m2": -3.29, "asymmetry": 0.79, "isotope": "133Cs", "quadrupole_coupling_size_MHz": 0.273, "highest_NQR_line_MHz": 0.055}, "Ag": {"Vzz_1e21_V_per_m2": 22.3, "asymmetry": 0.26}, "Fe": {"Vzz_1e21_V_per_m2": 4.64, "asymmetry": 0.39}, "F1": {"Vzz_1e21_V_per_m2": 9.97, "asymmetry": 0.02}, "F2": {"Vzz_1e21_V_per_m2": 17.4, "asymmetry": 0.39}, "F3": {"Vzz_1e21_V_per_m2": 7.86, "asymmetry": 0.73}, "F4": {"Vzz_1e21_V_per_m2": 9.18, "asymmetry": 0.36}}}, "ground_state": {"method": "r²SCAN+U", "program": "dft", "energy_above_hull_meV_per_atom": 0, "magnetic_order": "antiferromagnetic"}, "notes_on_the_results": {"notes": ["The gradients are those of the magnetic state, whose order, uneven filling of the orbitals or slight distortion can give a site a gradient or an asymmetry that the structure's symmetry forbids. Where it makes a site's atoms differ, the largest is given. Vzz runs from −3.29 to −3.19 at Cs, from +21.4 to +22.3 at Ag, from +3.75 to +4.64 at Fe, from −11.7 to +17.4 at F2, from +6.00 to +7.86 at F3 and from +7.06 to +9.18 at F4. An NQR line leaves out the hyperfine field of that order, which would split it.", "The remaining notes are on the crystal's structure and ground state.", "In its magnetic order, a distortion strains the crystal by up to 0.4% and shifts atoms by up to 0.08 Å, which is averaged out in the structure that is given.", "The crystal has moments on Ag, which has no U, and in our tests on such compounds the gap in r²SCAN+U was typically a third of HSE06's."]}, "run_times": {"this_property": ["r²SCAN+U single point with electric field gradients (72 atoms, 36 k-points, spin-polarised): 4.7 min on 16 vCPUs (AMD EPYC)."]}}